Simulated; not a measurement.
{"formula": "NaSrHfSbO6", "space_group": "F-43m", "property": "refractive index and optical absorption", "method": {"name": "r²SCAN by independent particles, moved to HSE06's gap, without excitons, local fields, phonons or spin–orbit coupling", "program": "dft", "known_error": "In our tests on 54 crystals with direct gaps over 1.2 eV, it missed the refractive index measured below the gap by 3% on average, while Abbe numbers were about a quarter too high, and absorption near the edge was often only half the measured."}, "notes": ["If p, d or f levels of Sb form a band edge, spin–orbit coupling mixes them, which can brighten a weak or forbidden transition, though not one that parity forbids.", "The remaining notes are on the crystal's structure and ground state.", "The gap in r²SCAN is typically 20 to 30% too narrow, by our tests."], "values": {"refractive_index_at_long_wavelengths": 1.87, "electronic_permittivity": 3.49, "refractive_index_at_589_nm": 1.9, "abbe_number": 47, "onset_of_direct_absorption_at_1_per_μm_eV": 6.4, "onset_above_band_gap_eV": 0.94, "onset_of_direct_absorption_at_10_per_μm_eV": 6.71, "direct_absorption_at_589_nm_per_μm": 0, "efficiency_of_an_ideal_solar_cell_0.5_μm_thick_by_direct_absorption_percent": 0.0}, "structure": {"cell": {"a": 8.035}, "sites": [["Na", "4a", 0, 0, 0], ["Sr", "4b", 0.5, 0.5, 0.5], ["Hf", "4c", 0.25, 0.25, 0.25], ["Sb", "4d", 0.75, 0.75, 0.75], ["O", "24g", 0.5054, 0.25, 0.25]], "relaxed_in": "r²SCAN", "starting_structure": "a calculated one from the Materials Project"}, "ground_state": {"method": "r²SCAN", "program": "dft", "energy_above_hull_meV_per_atom": 9, "magnetic_order": "none"}, "notes_on_the_results": {"notes": ["Every transition is moved up by 1.00 eV, which makes the least direct gap 5.46 eV, as in HSE06. That is also its band gap.", "The transition across r²SCAN's least direct gap, at Γ, is forbidden or nearly so: its Kane energy 2|p|²/m is under 0.01 eV. The first transition at that point whose mean Kane energy is 1 eV or more lies 0.94 eV higher.", "Direct absorption that is under 1 per μm, but can still matter in a thick piece, begins at the least direct gap of 5.46 eV.", "Up to 12 eV, the mean ε₂, smoothed by 0.1 eV, has peaks of 6.3 at 8.1 eV and 4.1 at 9.8 eV.", "The onsets share the error of HSE06's gap. In our tests on crystals other than halides to which it gave 4 to 6 eV, HSE06 missed 14 measured band gaps by 0.4 eV on average, nearly always too narrow, and 28 edges of absorption by as much, either way."]}, "run_times": {"this_property": ["HSE06 single point (10 atoms, 4×4×4 k-mesh): 13 s on 16 vCPUs (Intel Xeon).", "r²SCAN single point with independent-particle optics (10 atoms, 5×5×5 k-mesh, 88 bands, k·p interpolation between the k-points): 29 s on 4 vCPUs (Intel Xeon).", "r²SCAN single point with independent-particle optics (10 atoms, 5×5×5 k-mesh, 1 k-point for the optics, 28 empty bands): 9 s on 4 vCPUs (Intel Xeon).", "Together these used 6.0 vCPU-minutes."]}}